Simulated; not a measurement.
{"formula": "MgFe2Br8", "space_group": "C2/m", "property": "altermagnetism and spin splitting", "method": {"name": "r²SCAN+U+rVV10 (U = 2.5 eV on Fe)", "program": "dft", "known_error": "Its classing of a given order agreed with a second analysis for all 137 antiferromagnets in our tests, so it is as sure as the calculated order and structure."}, "notes": ["These values belong to the calculated collinear order, which may well not be the real one, and another order would have others.", "In the calculated order, spins are opposed in all of the Fe–Fe pairs at 4.72 Å and in none at 4.85 Å. The real crystal's pattern can be another.", "The remaining notes are on the crystal's structure and ground state.", "In our tests on five chlorides and bromides, the gap in r²SCAN with a U was up to 1.5 eV too narrow.", "r²SCAN+U+rVV10 can choose the wrong magnetic order, or give one to a crystal that really has none."], "caution": "The crystal's structure or ground state is in some doubt; see the notes after the results.", "values": {"is_altermagnet": false, "largest_spin_moment_within_a_sphere_μB": 3.85}, "structure": {"cell": {"a": 13.39, "b": 7.876, "c": 6.335, "beta": 92.93}, "sites": [["Mg", "2a", 0, 0, 0], ["Fe", "4i", 0.1747, 0, 0.6222], ["Br", "4i", 0.1715, 0, 0.2479], ["Br", "4i", 0.3396, 0, 0.7394], ["Br", "8j", 0.0838, 0.2327, 0.7606]], "relaxed_in": "r²SCAN+U+rVV10 (U = 2.5 eV on Fe)", "starting_structure": "a calculated one from the Open Quantum Materials Database"}, "ground_state": {"method": "r²SCAN+U+rVV10", "program": "dft", "energy_above_hull_meV_per_atom": 52, "magnetic_order": "antiferromagnetic"}, "notes_on_the_results": {"notes": ["It isn't an altermagnet, since a translation takes one spin's atoms to the other's, which makes the two spins' bands the same at every k-point. None of the orders that were searched is one.", "The remaining notes are on the crystal's structure and ground state.", "The crystal's relaxation moved far from the starting structure."]}}